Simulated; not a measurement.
{"formula": "Ti2Pt2AlSb", "space_group": "I-42d", "property": "surface energy and band edges", "of": {"face": "(1 1 2)", "terminations": ["2 Ti, with Pt at 0.83 Å beneath it as cut", "AlSb, with Pt at 0.83 Å beneath it as cut"]}, "method": {"name": "r²SCAN on a slab, with HSE06 for the band edges that are marked so", "program": "dft", "known_error": "In our tests on ten faces, ionisation energies were on average 0.4 eV off in HSE06 and 0.8 in r²SCAN, and up to 1.1 and 1.7 too low (MgO), and seven faces' affinities 0.3 and 0.4 eV off on average, and up to 0.9 and 1.2; the surface energy is untested."}, "notes": ["The band edges given are the crystal's own.", "The surface stress is rough: in our test on one face of a metal, it went from 0.8 to 1.9 N/m with the mesh and the thickness.", "The cut breaks 9.3 Ti–Al (2.98 to 3.05 Å), 9.3 Ti–Sb (3.05 to 3.11 Å), 6.2 Ti–Pt (2.55 to 2.72 Å), 3.1 Pt–Al (2.59 Å) and 3.1 Pt–Sb (2.69 Å) bonds per nm², for the two new faces together.", "The slab's two sides differ, so its energy and stress are their means, and any pair of numbers is in the order of the terminations.", "The slab is bare and stoichiometric. A learned potential (PET-OMat) chose its cut and starting positions, from which r²SCAN relaxed it, with its middle held. A reconstruction may have been missed.", "The remaining notes are on the crystal's structure and ground state.", "In an intermetallic compound, boride, carbide or silicide of a transition metal, the gap in r²SCAN can be too wide as well as too narrow.", "With spin–orbit coupling a gap in r²SCAN is usually too narrow, so it needn't be nearer the real one than the gap without."], "caution": "Some of these results are doubtful; see the notes after them.", "values": {"mean_surface_energy_J_per_m2": 1.63, "ionisation_energy_eV": [3.84, 5.04], "electron_affinity_eV": [2.89, 4.08], "ionisation_energy_hse06_eV": [4.17, 5.18], "electron_affinity_hse06_eV": [2.71, 3.73], "work_function_eV": [3.58, 4.78], "mean_tensile_surface_stress_averaged_over_directions_N_per_m": 0.3, "outer_atoms_move_out_from_slab_middle_A": [{"Ti": -0.18}, {"Al": -0.38, "Sb": -0.04}]}, "structure": {"cell": {"a": 6.091, "c": 12.174}, "sites": [["Ti", "8c", 0, 0, 0.2446], ["Pt", "8d", 0.2363, 0.25, 0.125], ["Al", "4a", 0, 0, 0], ["Sb", "4b", 0, 0, 0.5]], "relaxed_in": "r²SCAN", "starting_structure": "a calculated one from the Open Quantum Materials Database", "slab": {"atoms": 60, "thickness_A": 17.6, "surface_cell": {"a": 7.46, "b": 8.61, "gamma": 90.0}}}, "ground_state": {"method": "r²SCAN", "program": "dft", "energy_above_hull_meV_per_atom": 0, "magnetic_order": "none"}, "notes_on_the_results": {"notes": ["The slab has next to no gap, because its faces have states of their own or charge passes between them. Moments or a larger reconstruction could open a gap and lower the energy.", "HSE06 was run on a mesh that is coarse for a slab with no gap, so its band edges are less sure.", "The values leave out spin–orbit coupling, which takes the crystal's gap from 0.95 to 0.84 eV, and can move both band edges."]}, "run_times": {"this_property": ["The learned potential PET-OMat, first guess at the structure, which DFT may not use (12 atoms): 8 s on 4 vCPUs (Intel Xeon).", "The learned potential PET-OMat, screening and relaxations of candidate slabs, 3 runs (at most 128 atoms): from 59 s (1 face) to 4.8 min (12 faces) on 16 vCPUs (AMD EPYC), summing to 7.3 min.", "r²SCAN single point, 28 runs: from 20 s (48 atoms, 6 k-points, cell with vacuum) to 5.2 min (72 atoms, 40 k-points, cell with vacuum) on 16 vCPUs, summing to 49 min.", "r²SCAN single point, 7 runs: from 35 s (24 atoms, 9 k-points, cell with vacuum) to 1.8 min (24 atoms, 105 k-points) on 4 vCPUs (Intel Xeon), summing to 7.2 min.", "r²SCAN relaxation in a fixed cell, 15 runs (cell with vacuum): from 20 s (24 atoms, 12 k-points, 5 steps) to 4.0 min (60 atoms, 25 k-points, 6 steps) on 16 vCPUs, summing to 21 min.", "r²SCAN single point with band energies, 4 runs (cell with vacuum): from 86 s (36 atoms, 20 k-points, bands at 20 k-points) to 4.7 min (72 atoms, 15 k-points, bands at 14 k-points) on 16 vCPUs (Intel Xeon), summing to 14 min.", "r²SCAN single point with band energies (12 atoms, 75 k-points, bands at 1 k-point): 13 s on 4 vCPUs (Intel Xeon).", "HSE06 single point with band energies (12 atoms, 75 k-points, bands at 1 k-point): 39 s on 16 vCPUs (Intel Xeon).", "HSE06 single point with band energies (12 atoms, 75 k-points, bands at 1 k-point): 59 s on 16 vCPUs (AMD EPYC).", "HSE06 single point, 6 runs (cell with vacuum): from 80 s to 3.7 min (both of those: 24 atoms, 16 k-points) on 16 vCPUs, summing to 17 min.", "Together these used 30 vCPU-hours.", "These runs were for 6 cuts of its faces together."]}}